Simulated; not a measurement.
{"formula": "Mg3Ti9O20", "space_group": "P1", "property": "a calculation that gave no result", "of": {"calculation": "a search for hops corrected in HSE06", "settings": {"ion": "Mg", "by": "vacancy", "directions": 1}}, "method": {"name": "a search for hops corrected in HSE06, for the crystal as relaxed in r²SCAN+U (U = 1.4 eV on Ti)", "program": "dft"}, "notes": ["The remaining notes are on the crystal's structure and ground state.", "r²SCAN+U can choose the wrong magnetic order, or give one to a crystal that really has none.", "A U can give moments to a compound with one d electron that really has none, as it does the metal SrVO₃, and VO₂, whose ions really pair.", "With a U, an order of the d orbitals can distort a crystal far more than it really does."], "caution": "Some of these results are doubtful; see the notes after them.", "structure": {"cell": {"a": 7.464, "b": 10.467, "c": 10.699, "alpha": 97.25, "beta": 105.42, "gamma": 109.82}, "sites": [["Mg", "1a", 0, 0, 0], ["Mg", "1a", 0.0007, 0.4993, 0.9992], ["Mg", "1a", 0.4435, 0.3324, 0.5002], ["Mg", "1a", 0.4464, 0.8339, 0.5004], ["Mg", "1a", 0.5001, 0.2495, 0.0013], ["Mg", "1a", 0.502, 0.7504, 0.0006], ["Ti", "1a", 0.0738, 0.2095, 0.8181], ["Ti", "1a", 0.0762, 0.7061, 0.8194], ["Ti", "1a", 0.1909, 0.0347, 0.3139], ["Ti", "1a", 0.1907, 0.5324, 0.314], ["Ti", "1a", 0.2556, 0.2972, 0.1835], ["Ti", "1a", 0.2569, 0.8005, 0.1849], ["Ti", "1a", 0.3756, 0.6269, 0.6867], ["Ti", "1a", 0.3783, 0.1263, 0.6864], ["Ti", "1a", 0.5697, 0.4558, 0.8144], ["Ti", "1a", 0.5749, 0.958, 0.8182], ["Ti", "1a", 0.6856, 0.7823, 0.3123], ["Ti", "1a", 0.6867, 0.285, 0.3163], ["Ti", "1a", 0.7551, 0.0503, 0.1828], ["Ti", "1a", 0.7576, 0.5464, 0.1807], ["Ti", "1a", 0.8704, 0.3765, 0.6842], ["Ti", "1a", 0.8737, 0.8768, 0.6881], ["Ti", "1a", 0.9443, 0.0793, 0.5003], ["Ti", "1a", 0.9494, 0.5853, 0.5002], ["O", "1a", 0.0068, 0.8526, 0.862], ["O", "1a", 0.008, 0.3519, 0.8653], ["O", "1a", 0.0335, 0.1341, 0.1865], ["O", "1a", 0.0362, 0.6366, 0.1852], ["O", "1a", 0.0966, 0.0381, 0.684], ["O", "1a", 0.1014, 0.5479, 0.6836], ["O", "1a", 0.1425, 0.9217, 0.1361], ["O", "1a", 0.1444, 0.4226, 0.1375], ["O", "1a", 0.2068, 0.6889, 0.9975], ["O", "1a", 0.2091, 0.1892, 0.0027], ["O", "1a", 0.2311, 0.1392, 0.4998], ["O", "1a", 0.2405, 0.6451, 0.5007], ["O", "1a", 0.2995, 0.409, 0.3633], ["O", "1a", 0.3056, 0.9108, 0.3617], ["O", "1a", 0.3488, 0.7932, 0.8132], ["O", "1a", 0.3496, 0.2922, 0.8162], ["O", "1a", 0.403, 0.1967, 0.3157], ["O", "1a", 0.4124, 0.6981, 0.314], ["O", "1a", 0.4364, 0.4777, 0.638], ["O", "1a", 0.4448, 0.9802, 0.6381], ["O", "1a", 0.5065, 0.6039, 0.8635], ["O", "1a", 0.507, 0.1038, 0.8638], ["O", "1a", 0.5343, 0.8821, 0.1861], ["O", "1a", 0.5365, 0.3869, 0.1892], ["O", "1a", 0.5868, 0.2887, 0.684], ["O", "1a", 0.5991, 0.7918, 0.6875], ["O", "1a", 0.6438, 0.1699, 0.1354], ["O", "1a", 0.6445, 0.6713, 0.1384], ["O", "1a", 0.7074, 0.9381, 0.999], ["O", "1a", 0.7088, 0.4402, 0.002], ["O", "1a", 0.7372, 0.4045, 0.5003], ["O", "1a", 0.7403, 0.892, 0.5004], ["O", "1a", 0.8048, 0.1548, 0.3649], ["O", "1a", 0.8063, 0.6622, 0.3662], ["O", "1a", 0.8465, 0.5417, 0.8122], ["O", "1a", 0.8496, 0.0398, 0.8135], ["O", "1a", 0.9116, 0.9459, 0.3164], ["O", "1a", 0.9189, 0.4567, 0.3168], ["O", "1a", 0.9384, 0.7285, 0.6341], ["O", "1a", 0.9427, 0.2235, 0.636]], "relaxed_in": "r²SCAN+U (U = 1.4 eV on Ti)", "starting_structure": "a calculated one from the Materials Project"}, "ground_state": {"method": "r²SCAN+U", "program": "dft", "energy_above_hull_meV_per_atom": 0, "magnetic_order": "ferrimagnetic", "kind_of_order_is_decided_in_this_method": false}, "notes_on_the_results": {"notes": ["Those differ slightly, which adds to the error of any difference between the runs, and can by itself fail a check.", "No barrier is given for Mg by vacancies, since in the vacancy's supercell, atoms over 4.5 Å from the vacancy ended with their orbitals filled otherwise than in the perfect crystal. The search ran in the learned potential PET-OMat, in a supercell of 128 atoms that repeats every 10.6 Å, with the crystal's lattice held. The vacancy is made by removing Mg²⁺, against a uniform background charge. The lattice is r²SCAN+U's, and HSE06's own could give another barrier. r²SCAN+U by the DFT code ran first, and put the saddle that seems to limit the path at 1.26 eV above one form of the vacancy, which needn't be the lowest in r²SCAN+U, with no correction for the cell's size. That isn't HSE06's value. As the potential relaxes it, without DFT, the vacancy is lowest at Mg4. It is as low at Mg3, 0.07 eV higher at Mg1, 0.07 eV higher at Mg2 and 0.07 eV higher at Mg5. In HSE06, with the potential's correction for the cell's size, Mg3 is the lowest, and Mg4 is 0.01 eV higher, Mg6 is 0.11 eV higher, Mg2 is 0.15 eV higher, Mg1 is 0.20 eV higher and Mg5 is 0.25 eV higher. Energies are counted from the vacancy's lowest form, and the potential's values, with the same correction for the cell's size, are in brackets. Those values and all of the potential's other figures below come from structures that the potential relaxed and DFT didn't. The vacancy's hops calculated in HSE06 are one from Mg6 to Mg1, of 3.75 Å along [210], with its saddle at 1.21 eV (1.12); one from Mg1 to Mg5, of 3.76 Å along [210], at 1.21 eV (1.12); one from Mg6 to Mg2, of 3.77 Å along [210], at 1.25 eV (1.12); one from Mg2 to Mg5, of 3.77 Å along [210], at 1.27 eV (1.12). The potential's own energies, on structures that it relaxed and DFT didn't, give 1.12 eV. Taken as they stand, DFT's give a path along [210] at 1.27 eV, which includes −0.02 eV for the cell's size, from structures that the potential relaxed and DFT didn't. That figure fails a check, so it may be far off, and doesn't count as a value. In the supercell the potential has 1.14 eV for the saddle that limits its own easiest path, and on the same structures, with no atom moved, a second potential, MACE-MPA-0, has 1.02 eV.", "The remaining notes are on the crystal's structure and ground state.", "The crystal's relaxation began in space group Cm with 32 atoms in the primitive cell, and didn't keep that symmetry.", "Against the structure on which the magnetic orders were first compared, the lowest one's relaxation shifts atoms by up to 0.10 Å."]}, "run_times": {"this_calculation": ["HSE06 single point, 2 runs (64 atoms, 4 k-points, spin-polarised): 3.5 to 4.5 min each on 16 vCPUs (Intel Xeon).", "HSE06 single point, 36 runs (127 atoms, 8 k-points, spin-polarised, charged cell): 8.1 to 29 min each on 32 vCPUs, summing to 9.5 h.", "r²SCAN+U single point, 35 runs (spin-polarised): from 32 s (64 atoms, 4 k-points) to 7.8 min (127 atoms, 8 k-points, charged cell) on 16 vCPUs, summing to 92 min.", "The learned potential PET-OMat, relaxations and nudged elastic bands for a vacancy's hops, then single points of the smaller cell in MACE-MPA-0 (127 atoms, at least 21 paths, minima and saddles relaxed again with 255 atoms): 36 min on 16 vCPUs (Intel Xeon).", "The learned potential PET-OMat, finite-difference Hessian to precondition DFT's steps, 10 runs (127 atoms): 2.3 to 3.0 min each on 4 vCPUs (AMD EPYC), summing to 27 min.", "r²SCAN+U single point, 4 runs (127 atoms, 8 k-points, spin-polarised, charged cell): 9.4 to 12 min each on 16 vCPUs (AMD EPYC), summing to 42 min.", "Together these used 352 vCPU-hours."]}}